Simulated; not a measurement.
{"formula": "GdCrO4", "space_group": "I4_122", "property": "refractive index and optical absorption", "method": {"name": "r²SCAN+U by independent particles, moved to HSE06's gap, without excitons, local fields, phonons or spin–orbit coupling", "program": "dft", "known_error": "We have no test on magnets, and in our tests on 54 other crystals with direct gaps over 1.2 eV, it missed the refractive index measured below the gap by 3% on average."}, "notes": ["HSE06 can hold up moments and open a false gap in a compound that is really a metal, as many with one d electron or a mixed valence are.", "The onsets share the error of HSE06's gap. In our tests on 44 magnetic insulators of 3d metals, HSE06 missed the measured gap, mostly an edge of absorption, by 0.7 eV on average, and was usually too wide.", "Coordinates of k are in the reciprocal axes of the conventional cell.", "The remaining notes are on the crystal's structure and ground state.", "In our tests on oxides, the gap in r²SCAN with a U missed measured ones by 0.5 eV on average, and was about as often too wide as too narrow.", "r²SCAN+U can choose the wrong magnetic order, or give one to a crystal that really has none.", "With a U, an order of the d orbitals can distort a crystal far more than it really does."], "caution": "Some of these results are doubtful; see the notes after them.", "structure": {"cell": {"a": 7.195, "c": 6.306}, "sites": [["Gd", "4a", 0, 0, 0], ["Cr", "4b", 0, 0, 0.5], ["O", "16g", 0.0051, 0.6812, 0.9217]], "relaxed_in": "r²SCAN+U (U = 1 eV on Cr)", "starting_structure": "a measured one from the Crystallography Open Database"}, "values": {"refractive_index_at_long_wavelengths": 2.18, "electronic_permittivity": 4.74, "refractive_index_at_589_nm": 2.56, "refractive_index_at_589_nm_by_polarisation": {"across c": 2.51, "along c": 2.65}, "birefringence_at_long_wavelengths": 0.165, "birefringence_at_589_nm": 0.145, "abbe_number": null, "onset_of_direct_absorption_at_1_per_μm_eV": 2.31, "onset_above_band_gap_eV": 0.31, "onset_of_direct_absorption_at_10_per_μm_eV": 2.33, "direct_absorption_at_589_nm_per_μm": 0, "efficiency_of_an_ideal_solar_cell_0.5_μm_thick_by_direct_absorption_percent": 9.2}, "ground_state": {"method": "r²SCAN+U", "program": "dft", "energy_above_hull_meV_per_atom": 0, "magnetic_order": "ferromagnetic"}, "notes_on_the_results": {"notes": ["Every transition is moved up by 1.70 eV, which makes the least direct gap 2.31 eV, as in HSE06. The band gap in HSE06 is 2.00 eV, and without phonons nothing is absorbed between the two.", "The transition across r²SCAN+U's least direct gap, at a point near k = (0.37, 0.33, 0.26), is weak: its Kane energy 2|p|²/m is 0.01 eV, as a mean over polarisations (0.01 across c and 0.00 along c). No transition at that point up to 3.0 eV higher has a mean Kane energy of 1 eV. But absorption is strong just above that gap, so the transition across the least direct gap doesn't describe the edge.", "Up to 9 eV, the mean ε₂, smoothed, has 6 peaks, of which the lowest in energy and the most prominent are 6.5 at 2.4 eV, 3.1 at 4.7 eV, 2.9 at 5.7 eV and 5.6 at 7.8 eV.", "The mean index doesn't rise from 656 nm to 486, where it is 2.39 and 1.13, so it has no Abbe number.", "Sunlight (AM1.5G) offers 14.6 mA/cm² above the band gap of 2.00 eV, of which a film 500 nm thick on a mirror, with no reflection at its front, absorbs 5.9 by direct transitions. With only the radiative loss of a perfect absorber with that gap, a film's efficiency would be 9.2%. With so indirect a gap a real film also absorbs with a phonon's help, as silicon does, and could be far more efficient. That is as uncertain as the absorption near the edge.", "The shift exceeds the gap that it corrects, so the strength of the absorption near the edge is uncertain. Where that absorption is strong, the index is uncertain too, even at long wavelengths. In a magnet one shift for all transitions is crude, and those within an ion's own shell, which colour many such crystals, are missing. r²SCAN+U misplaces the f levels of Gd, so the transitions from or to them are unreliable.", "The remaining notes are on the crystal's structure and ground state.", "The crystal's structure is within 0.1 Å of space group I4_1/amd.", "The crystal's relaxation began in space group I4_1/amd with 12 atoms in the primitive cell, and didn't keep that symmetry.", "Learned potentials relaxed some other structures of this formula and put them higher, and DFT didn't calculate them, so one may still be lower."]}, "run_times": {"this_property": ["HSE06 single point with band energies (12 atoms, 45 k-points, bands at 8 k-points, spin-polarised): 54 s on 16 vCPUs (AMD EPYC).", "r²SCAN+U single point with independent-particle optics, 2 runs (12 atoms, 256 k-points, spin-polarised): 1.9 min (1 k-point for the optics, 50 empty bands) and 9.9 min (70 empty bands) on 4 vCPUs (AMD EPYC).", "Together these used 62 vCPU-minutes."]}}